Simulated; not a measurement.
{"formula": "CsNa2CrO4", "space_group": "I-42m", "property": "relaxed structure and formation energy", "method": {"name": "r²SCAN+U (U = 1 eV on Cr)", "program": "dft", "known_error": "On oxides and halides with a U in our tests, it missed measured formation enthalpies by 0.03 eV per atom and volumes by 1% on average. Its competing phases and elements may have used any of our builds. Put on one zero, their energies agreed within 0.13 meV per atom in nine of ten, but about one magnetic run in fifty ended in another state."}, "notes": ["A learned potential took the relaxation's first steps, and DFT finished it. No distortion of lower symmetry was looked for, except any that an order of spins or orbitals brings, so the crystal may be unstable against one.", "The hull is built from a list of measured and predicted phases of these elements, in the same method. Most of those were relaxed by a learned potential and then loosely by DFT, which in a few left the potential's cell as it was.", "The energies of the metals with a U, and of O₂, F₂ and Cl₂, each have a shift that is fitted to measured formation enthalpies.", "The formation energy is relative to bcc Cs, bcc Na, Cr's fitted energy and O₂'s fitted energy.", "Our list of phases has no other structure of this formula, so none was compared.", "Its gap is called direct or indirect in the zone of the magnetic cell, which is twice as large as the crystal's primitive cell and folds its bands.", "r²SCAN+U can choose the wrong magnetic order, or give one to a crystal that really has none."], "caution": "Some of these results are doubtful; see the notes after them.", "values": {"formation_energy_eV_per_atom": -1.962, "energy_above_hull_meV_per_atom": 27, "band_gap_eV": 0.75, "gap_is_direct": false, "least_direct_gap_eV": 0.79, "density_g_per_cm3": 3.7, "volume_Å3_per_atom": 16.53, "magnetic_order": "antiferromagnetic", "kind_of_order_is_decided_in_this_method": true, "net_moment_μB_per_formula_unit": 0.0, "dimensions_of_bonding": 3, "is_polar": false, "nearest_neighbours_Å": {"Cr–O": 1.71, "Na–O": 2.37, "Cs–O": 2.96}, "neighbours": {"Cs": "8 O (4 at 2.96 and 4 at 3.15 Å)", "Na": "4 O at 2.37 Å [NaO₄, with angles of 98 and 135°]", "Cr": "4 O at 1.71 Å [CrO₄ tetrahedron]", "O": "1 Cr at 1.71 Å, 2 Na at 2.37 Å and 2 Cs at 2.96 and 3.15 Å"}, "shortest_distances_of_other_pairs_Å": {"Cs–Na": 3.51, "Na–Cr": 3.51, "Cs–Cr": 3.86, "Na–Na": 3.86}, "lowest_mixture_of_other_formulas": [{"formula": "Na4CrO4", "space_group": "P-1", "share_of_atoms": 0.562, "formation_energy_eV_per_atom": -1.9, "structure_is_from": "the Materials Project"}, {"formula": "Cs2CrO4", "space_group": "Pnma", "share_of_atoms": 0.438, "formation_energy_eV_per_atom": -2.105, "structure_is_from": "the Materials Project"}], "energy_above_that_mixture_meV_per_atom": 27}, "structure": {"cell": {"a": 5.855, "c": 7.715}, "sites": [["Cs", "2a", 0, 0, 0], ["Na", "4d", 0, 0.5, 0.25], ["Cr", "2b", 0, 0, 0.5], ["O", "8i", 0.165, 0.165, 0.3674]], "relaxed_in": "r²SCAN+U (U = 1 eV on Cr)", "before_relaxation": {"source": "a calculated one from the Alexandria database", "space_group": "I-42m", "cell": {"a": 5.928, "c": 7.887}, "sites": [["Cs", "2a", 0, 0, 0], ["Na", "4d", 0, 0.5, 0.25], ["Cr", "2b", 0, 0, 0.5], ["O", "8i", 0.1661, 0.1661, 0.3684]]}}, "notes_on_the_results": {"notes": ["Through its 4 O, Na shares corners with 4 Na (Na–O–Na 122°) and 4 Cr. Through its 4 O, Cr shares corners with 8 Na. That count leaves out Cs.", "Occupations of the d shells' natural orbitals, out of 1 for each spin, with U = 1 eV on Cr: Cr, majority 0.96, 0.43 × 3, 0.38 and minority 0.38 × 2, 0.36, 0.34, 0.26.", "The electrons with a U may settle in several states, and this is the lowest that a search found in this cell.", "In our tests on oxides of tetravalent or pentavalent Cr, so narrow a gap in r²SCAN with a U was typically a quarter of HSE06's. So it may be several times too narrow, though the only one that we could set against measurement was too wide."]}, "run_times": {"relaxation_and_ground_state": ["The learned potential PET-OMat, first guess at the structure, which DFT may not use (8 atoms): 12 s on 4 vCPUs (Intel Xeon).", "r²SCAN+U single point, 15 runs: from 5 s (8 atoms, 75 k-points, spin-polarised) to 38 s (8 atoms, 8×8×8 k-mesh, spin-polarised) on 4 vCPUs, summing to 3.9 min.", "r²SCAN+U search for the lowest filling of the orbitals, 2 runs (spin-polarised, light settings): 9 s (16 atoms, 8 k-points) and 20 s (8 atoms, 16 k-points) on 4 vCPUs (Intel Xeon).", "r²SCAN+U relaxation (8 atoms, 5×5×5 k-mesh, spin-polarised, 5 steps): 19 s on 4 vCPUs (Intel Xeon).", "r²SCAN+U single point with band energies, 3 runs (16 atoms, 150 k-points, spin-polarised): from 12 s (bands at 12 k-points) to 33 s (bands at 94 k-points) on 16 vCPUs (Intel Xeon), summing to 75 s.", "Together these used 39 vCPU-minutes."]}}